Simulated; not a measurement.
{"formula": "RbPb2Br5", "space_group": "I4/mcm", "property": "an insulator's gap by self-consistent GW, with excitons in the screening", "method": {"name": "QSGW with the vertex, starting from the crystal as relaxed in r²SCAN+rVV10", "program": "VASP 6.6.1; our DFT code", "as_run": ["QSGW with the vertex, by VASP on top of our DFT code's G₀W₀, on the structure that r²SCAN+rVV10 relaxed in our DFT code, without spin–orbit coupling or phonons. Starting from HSE06, the levels and orbitals are iterated in both G and the screening, first plainly and then with the attraction between electrons and holes in the screening."], "by_quantity": ["band gap, least direct gap: QSGW with the vertex"], "in_general": "Quasiparticle self-consistent GW, with a vertex that adds the attraction between electrons and holes to its screening, and so removes most of plain QSGW's excess. A like method missed measured gaps by 0.3 eV on average over 101 crystals (Großmann and colleagues, 2025). Spin–orbit coupling and phonons, which both narrow gaps, are left out. Our DFT code calculates the first step and VASP the further cycles. Our own scripts extrapolate the first step in plane waves and k-points, add the cycles' change, corrected for their coarse mesh, and interpolate onto denser bands.", "caveats": ["The vertex's step is from 4 k-points, with 72 filled bands and 34 empty ones. The numerical error is about ±0.34 eV, its largest part from the vertex's bands and cycles."]}, "notes": ["QSGW with the vertex, by VASP on top of our DFT code's G₀W₀, on the structure that r²SCAN+rVV10 relaxed in our DFT code, without spin–orbit coupling or phonons. Starting from HSE06, the levels and orbitals are iterated in both G and the screening, first plainly and then with the attraction between electrons and holes in the screening.", "The attraction between electrons and holes makes the electrons screen more strongly, and that is what narrows the gap."], "values": {"band_gap_by_QSGW_with_the_vertex_in_eV": 5.36, "least_direct_gap_by_QSGW_with_the_vertex_in_eV": 5.53}, "structure": {"cell": {"a": 8.394, "c": 14.41}, "sites": [["Rb", "4a", 0, 0, 0.25], ["Pb", "8h", 0.1633, 0.6633, 0], ["Br", "4c", 0, 0, 0], ["Br", "16l", 0.1549, 0.6549, 0.3629]], "relaxed_in": "r²SCAN+rVV10", "starting_structure": "a measured one from the Crystallography Open Database"}, "notes_on_the_results": {"notes": ["Band gap by QSGW with the vertex: 5.36 eV, indirect, from a point near k = (0.56, 0, 0.03) to the zone-boundary point k = (0, 0, 1). The least direct gap is 5.53 eV, at the zone-boundary point k = (0, 0, 1). Here k is in the reciprocal axes of the conventional cell.", "Between the two edge states HSE06 gives a gap of 3.82 eV, one step of GW from it gives 4.92, QSGW gives 5.64 and QSGW with the vertex gives 5.36.", "Spin–orbit coupling narrows r²SCAN's gap by 0.61 eV, which isn't included."], "on_the_method": {"uncertainty_of_the_calculation": {"band gap": "0.34 eV"}}}, "run_times": {"this_calculation": ["Our DFT code, G₀W₀@HSE06 quasiparticle energies with their ground state, 2 runs (16 atoms, 1,225 bands, 100 eV screening cutoff): 49 s (2×2×2 k-mesh) and 86 s (16 k-points) on 16 vCPUs (Intel Xeon).", "Our DFT code, G₀W₀@r²SCAN quasiparticle energies with their ground state, 2 runs (16 atoms, 1 k-point): 15 s (1,225 bands, 100 eV screening cutoff) and 30 s (1,378 bands, 105 eV screening cutoff) on 4 vCPUs (AMD EPYC).", "Our DFT code, G₀W₀@r²SCAN quasiparticle energies with their ground state (16 atoms, 1 k-point, 2,581 bands, 165 eV screening cutoff): 28 s on 16 vCPUs (Intel Xeon).", "Our DFT code, G₀W₀@r²SCAN quasiparticle energies with their ground state (16 atoms, 1 k-point, 4,970 bands, 260 eV screening cutoff): 60 s on 60 vCPUs (AMD EPYC).", "Our DFT code, r²SCAN+rVV10 single point with band energies (16 atoms, 16 k-points, bands at 2 k-points): 9 s on 4 vCPUs (Intel Xeon).", "Our DFT code, r²SCAN single point, 2 runs (16 atoms): 7 s (16 k-points) and 13 s (75 k-points) on 4 vCPUs (AMD EPYC).", "Our DFT code, r²SCAN single point with band energies, 2 runs (16 atoms, 16 k-points): 7 s (bands at 31 k-points) and 9 s (bands at 38 k-points) on 16 vCPUs (AMD EPYC).", "Our DFT code, r²SCAN single point with band energies, 2 runs (16 atoms, 16 k-points): 7 s (bands at 2 k-points) and 17 s (bands at 26 k-points) on 4 vCPUs.", "Our DFT code, r²SCAN+SOC single point with band energies (16 atoms, 16 k-points, with a search for the band edges over many further k-points): 23 s on 16 vCPUs (AMD EPYC)."]}}